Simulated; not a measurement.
{"formula": "Bi4CoFe3O12", "space_group": "P1", "property": "orbital make-up of the electronic states", "method": {"name": "r²SCAN+U (U = 2.3 eV on Co and 2.5 eV on Fe), with Löwdin's projections of the states", "program": "our DFT code", "known_error": "In our tests on eleven compounds of Cr to Ni, VASP's U, which acts on other orbitals than our DFT code's, gave the d states 1 to 9 points more of the valence edge, in one made the lowest empty state another band's, and moved the d states' centre up by up to 0.4 eV and the anion's p down by up to 0.6 in the five where those were compared, while another choice of orbitals often changes a share by 10 to 60% of itself."}, "notes": ["Our DFT code projects the states on free atoms' orbitals, made orthogonal by Löwdin's method, and our own script averages over energy, so counts and shares are approximate.", "A shell's centre is the mean energy of the middle 80% of its filled states, over all its element's atoms, and its marks are the means around their 10% and 90% points. Its count includes its share of the bonds, so a formally empty shell has one too.", "What a shell has below the lowest energy that is counted, as in the 2s bands of N, O and F, is left out, so its count can be short.", "Energies are from the valence-band top, and states are counted down to −12 eV, or −17 for Bi 6s. A shell may have gaps between its marks, so its centre is a mean and needn't be a level. Weight in a distant band can pull a mark far out, and the centre too.", "The U lowers the filled states of the shell that it acts on and raises the empty ones, so these figures depend on its size.", "The shares of the highest filled and the lowest empty state are means over any states that are degenerate with them. Those within 0.3 eV can differ, since a flatter band nearby can outweigh that state.", "The rest of the states lies in shells that aren't named, such as most elements' outer s, or in no orbital, as between the atoms. Most metals' empty p shells aren't projected on, so their neighbours' counts and shares take in part of that weight.", "These states are calculated without spin–orbit coupling, which would split Bi 6p.", "The remaining notes are on the crystal's structure and ground state.", "In our tests on oxides, the gap in r²SCAN with a U missed measured ones by 0.5 eV on average, and was about as often too wide as too narrow.", "With spin–orbit coupling a gap in r²SCAN+U is usually too narrow, so it needn't be nearer the real one than the gap without.", "r²SCAN+U can choose the wrong magnetic order, or give one to a crystal that really has none."], "caution": "The crystal's structure or ground state is in some doubt; see the notes after the results.", "structure": {"cell": {"a": 5.992, "b": 5.309, "c": 9.816, "alpha": 75.17, "beta": 86.23, "gamma": 63.46}, "sites": [["Bi", "1a", 0, 0, 0], ["Bi", "1a", 0.2527, 0.2583, 0.2528], ["Bi", "1a", 0.523, 0.4577, 0.5037], ["Bi", "1a", 0.7637, 0.7062, 0.7566], ["Co", "1a", 0.6628, 0.6189, 0.0914], ["Fe", "1a", 0.173, 0.1101, 0.5898], ["Fe", "1a", 0.4185, 0.3517, 0.8379], ["Fe", "1a", 0.9223, 0.8813, 0.3381], ["O", "1a", 0.1457, 0.469, 0.431], ["O", "1a", 0.1499, 0.9776, 0.4249], ["O", "1a", 0.1139, 0.4327, -0.0834], ["O", "1a", 0.3763, 0.7163, 0.1721], ["O", "1a", 0.406, 0.2023, 0.6751], ["O", "1a", 0.3896, 0.701, 0.6855], ["O", "1a", 0.6206, 1.0342, 0.4208], ["O", "1a", 0.6481, 0.4431, 0.9323], ["O", "1a", 0.652, 0.9401, 0.9292], ["O", "1a", 0.8979, 0.7117, 0.1812], ["O", "1a", 0.9067, 0.2086, 0.175], ["O", "1a", 0.8663, 0.2407, 0.6706]], "relaxed_in": "r²SCAN+U (U = 2.3 eV on Co and 2.5 eV on Fe)", "starting_structure": "a calculated one from the Materials Project"}, "values": {"filled_shells": {"Bi 6s": {"electrons_per_atom": 1.7, "centre_eV": -8.38, "lower_mark_eV": -9.8, "upper_mark_eV": -1.3}, "Bi 6p": {"electrons_per_atom": 1.4, "centre_eV": -3.47, "lower_mark_eV": -5.7, "upper_mark_eV": -1.2}, "Co 3d": {"electrons_per_atom": 6.9, "centre_eV": -4.16, "lower_mark_eV": -6.3, "upper_mark_eV": -1.0}, "Fe 3d": {"electrons_per_atom": 5.7, "centre_eV": -5.25, "lower_mark_eV": -6.5, "upper_mark_eV": -1.4}, "O 2p": {"electrons_per_atom": 5.1, "centre_eV": -2.64, "lower_mark_eV": -5.8, "upper_mark_eV": -0.6}}, "shares_within_0.3_eV_of_the_valence_band_top_percent": {"O 2p": 75, "Fe 3d": 9, "Bi 6s": 8, "Bi 6p": 3, "Co 3d": 3, "the rest": 2}, "shares_within_0.3_eV_of_the_conduction_band_bottom_percent": {"Co 3d": 69, "O 2p": 22, "Bi 6p": 3, "Fe 3d": 2, "the rest": 3}, "shares_of_the_highest_filled_state_percent": {"O 2p": 76, "Bi 6s": 16, "Bi 6p": 4, "Fe 3d": 2, "Co 3d": 1, "the rest": 2}, "shares_of_the_lowest_empty_state_percent": {"Co 3d": 75, "O 2p": 17, "Bi 6p": 4, "Fe 3d": 1, "the rest": 3}}, "ground_state": {"method": "r²SCAN+U", "program": "our DFT code", "energy_above_hull_meV_per_atom": 18, "magnetic_order": "antiferromagnetic", "kind_of_order_is_decided_in_this_method": false}, "notes_on_the_results": {"notes": ["The remaining notes are on the crystal's structure and ground state.", "The crystal's relaxation moved far from the starting structure.", "The electrons with a U may settle in several states, and this is the lowest that a search found in this cell.", "The ground state's band edges weren't searched for again with spin–orbit coupling, so its gap with that may be too wide."]}, "run_times": {"this_property": ["Our DFT code, r²SCAN+U single point with density of states (40 atoms, 45 k-points, 396-point k-mesh for the density of states, spin-polarised): 16 min on 16 vCPUs (AMD EPYC)."]}}